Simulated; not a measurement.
{"formula": "Nb3RhIr2", "space_group": "P4/mmm", "property": "electric field gradients and quadrupole couplings", "method": {"name": "r²SCAN", "program": "dft", "known_error": "These runs use's own PAW data, which differ from the ground state's."}, "notes": ["The gradients are for atoms at rest. Vzz is the tensor's principal value of largest size. A coupling is the size of eQVzz/h, for the isotope's tabulated quadrupole moment Q (Stone, IAEA, INDC(NDS)-0833, 2021). A site's number counts its element's sites in the structure's order.", "Spin–orbit coupling is left out, which can move the gradients at and beside Ir. In our tests it moved some heavy elements' by next to nothing, and Bi's in Bi₂Se₃ by over half."], "caution": "Some of these results are doubtful; see the notes after them.", "values": {"sites": {"Nb1": {"Vzz_1e21_V_per_m2": -0.63, "asymmetry": 0.0, "isotope": "93Nb", "quadrupole_coupling_size_MHz": 4.9, "highest_NQR_line_MHz": 0.816}, "Nb2": {"Vzz_1e21_V_per_m2": -1.25, "asymmetry": 0.0, "isotope": "93Nb", "quadrupole_coupling_size_MHz": 9.66, "highest_NQR_line_MHz": 1.61}, "Rh": {"Vzz_1e21_V_per_m2": 4.61, "asymmetry": 0.0}, "Ir": {"Vzz_1e21_V_per_m2": 5.44, "asymmetry": 0.0, "Vzz_axis": "along c", "isotope": "191Ir", "quadrupole_coupling_size_MHz": 107, "highest_NQR_line_MHz": 53.7}}}, "structure": {"cell": {"a": 2.857, "c": 11.59}, "sites": [["Nb", "1a", 0, 0, 0], ["Nb", "2g", 0, 0, 0.3337], ["Rh", "1d", 0.5, 0.5, 0.5], ["Ir", "2h", 0.5, 0.5, 0.1682]], "relaxed_in": "r²SCAN", "starting_structure": "a calculated one from the Alexandria database"}, "ground_state": {"method": "r²SCAN", "program": "dft", "energy_above_hull_meV_per_atom": 21, "magnetic_order": "none"}, "notes_on_the_results": {"notes": ["At Ir, a coarser mesh of k-points changes the gradient by 8%.", "By Löwdin's projections in the DFT code, Ir's d orbitals hold 7.90 electrons, and dxy + dx²−y² − (dxz + dyz)/2 − dz² is +0.02, with z along the axis of Vzz. These counts move charge from anions to cations, so they compare only between sites with like neighbours, and to about 0.03 electron. A positive imbalance makes Vzz more positive, but uneven p orbitals, which aren't counted, often outweigh it.", "The gradient at Ir is less sure than the known error says.", "At Nb1, Nb2 and Rh, a coarser mesh of k-points may change the gradient by up to a quarter, or by 0.04 × 10²¹ V/m² where it is small."]}, "run_times": {"this_property": ["r²SCAN single point with electric field gradients (6 atoms, 3,920 k-points): 84 s on 4 vCPUs (Intel Xeon).", "r²SCAN single point with electric field gradients on a coarser k-mesh as a check (6 atoms, 1,936 k-points): 21 s on 4 vCPUs (Intel Xeon).", "r²SCAN single point (6 atoms, 864 k-points): 13 s on 4 vCPUs (AMD EPYC).", "Together these used 7.9 vCPU-minutes."]}}